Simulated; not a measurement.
{"formula": "BaZn2Si2", "space_group": "I4/mmm", "property": "Seebeck coefficient against doping and temperature", "of": {"carriers": "holes"}, "method": {"name": "Boltzmann equation at a constant relaxation time, on HSE06's bands with spin–orbit coupling, as our own script fitted them to its levels and r²SCAN's", "program": "The DFT code and BoltzTraP2 26.3.1", "known_error": "In our tests on five undoped semimetals at 300 K, it had the wrong sign in two, and missed the measured coefficients by 8 to 79 μV/K, while it gave another, Fe₂VAl, a false gap of about 1 eV. In later tests with the DFT code on ScAs and WSi₂, whose bands overlap by over 1 eV, it had the right signs, and missed their small coefficients by up to 7 μV/K. Our only test on a doped crystal whose bands overlap by over 0.1 eV in r²SCAN was Cu₃SbSe₄, which is really a semiconductor, and there it missed measured coefficients by up to 370 μV/K."}, "notes": ["Each mass is that of one parabolic band with as many holes and the same conductivity or Seebeck coefficient. Those are of the holes alone, and count the undoped crystal's own among them.", "The values without an axis are for grains of all orientations side by side.", "While one sign of carrier conducts, the coefficient depends on how the relaxation time changes with energy, and not on its length. The second set of values has scattering in proportion to the density of states, which in doped crystals missed measurements by more, nearly always falling short, and sometimes had the wrong sign. Among undoped semimetals it had the measured sign in CoSi, NbP, NbAs, TaAs and ScAs, but on r²SCAN's bands not in Fe₂VAl.", "Doping only moves the Fermi level in the static crystal's bands, which is crude at 10²¹ per cm³. Phonon drag and polarons are left out, and whether the crystal can be so doped or so heated isn't calculated."], "caution": "Some of these results are doubtful; see the notes after them.", "values": {"seebeck_coefficient_microvolt_per_K": null}, "structure": {"cell": {"a": 4.492, "c": 10.128}, "sites": [["Ba", "2a", 0, 0, 0], ["Zn", "4d", 0, 0.5, 0.25], ["Si", "4e", 0, 0, 0.3794]], "relaxed_in": "r²SCAN", "starting_structure": "a calculated one from the Materials Project"}, "ground_state": {"method": "r²SCAN", "program": "dft", "energy_above_hull_meV_per_atom": 0, "magnetic_order": "none"}, "notes_on_the_results": {"notes": ["The fit to HSE06's levels misses by more than our check allows. The interpolation misses further points by about 16 meV, which is more than our check allows. So the figures are only a guide, and aren't counted as this crystal's values.", "The bands are r²SCAN's, corrected by a fit to HSE06's own levels at 100 k-points. Near the edges the fit misses a point that is left out of it by about 33 meV, on average.", "The bands have an overlap of 1.48 eV, against an overlap of 1.45 eV in r²SCAN with spin–orbit coupling. A narrow gap or an overlap can change much with the method, and these results with it.", "Within 0.3 eV of their top, the valence bands have maxima at a point near k = (0.04, 0, 1) (one valley). Here k is in the reciprocal axes of the conventional cell. Near the conduction band's bottom the fit misses one of HSE06's own levels by 51 meV. Valleys with a barrier of under 15 meV between them count as one.", "BoltzTraP2 interpolated the bands from 740 k-points that symmetry leaves distinct, and misses further points in and around the overlap by about 16 meV.", "If the real crystal has a gap, even HSE06 may leave it too narrow or closed, since the structure was relaxed without one, which can move the bonds that set it.", "The undoped crystal's own electrons and holes change the coefficient by 10 μV/K or more up to 10²¹ per cm³ at 300 K, up to 10²¹ at 600 K and up to 10²¹ at 900 K, and the second set's often at heavier doping and lower temperature too. Those values, of which some even have their sign reversed, hang on the overlap, and on giving electrons and holes the same relaxation time.", "The undoped values hang on the overlap, and the coefficient above all on the assumption that electrons and holes have the same relaxation time. At 300, 600 and 900 K the two sets disagree even in its sign, so the bands alone don't settle it.", "The highest power factor is sought among the dopings of 10¹⁷ to 10²¹ per cm³ that give the coefficient the carriers' own sign, and leave the Fermi level within 0.5 eV of the overlap. At 300, 600 and 900 K its coefficient is under 100 μV/K in size, so the carriers' own conduction of heat would leave a poor thermoelectric.", "The remaining notes are on the crystal's structure and ground state.", "Learned potentials relaxed some other structures of this formula and put them higher, and DFT didn't calculate them, so one may still be lower."]}, "run_times": {"this_property": ["r²SCAN+SOC single point with band energies, 7 runs (5 atoms, 512 k-points): from 8 s (bands at 47 k-points) to 22 s (bands at 262 k-points) on 16 vCPUs (AMD EPYC), summing to 96 s.", "Gaussian-process model of a hybrid's correction to the bands, 5 runs: 1 to 2 s each on 4 vCPUs (AMD EPYC), summing to 9 s.", "HSE06+SOC single point with band energies, 4 runs (5 atoms, 75 k-points, light settings): from 4.4 min (bands at 20 k-points) to 7.3 min (bands at 28 k-points) on 16 vCPUs (AMD EPYC), summing to 22 min.", "BoltzTraP2, band interpolation and Boltzmann transport (5 atoms, 7 bands, 740 irreducible k-points): 32 s on 4 vCPUs (AMD EPYC).", "BoltzTraP2, band interpolation and search for valleys (5 atoms, 7 bands, 740 irreducible k-points): 31 s on 4 vCPUs (AMD EPYC).", "Together these used 6.4 vCPU-hours."]}}